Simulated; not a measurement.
{"formula": "NaMnPdO4", "space_group": "Imma", "property": "effective masses", "method": {"name": "r²SCAN+U without spin–orbit coupling or phonons, as the bare bands' conductivity masses, averaged over each edge's carriers at 300 K", "program": "The DFT code and BoltzTraP2 26.3.1", "known_error": "We have no test on magnets, whose masses depend strongly on the functional and the U."}, "notes": ["A carrier's mass is the harmonic mean over directions.", "The distance to the next band is the least at one k-point, among the states within 0.1 eV of the edge.", "The moments are held in their order, which a real crystal may have lost at 300 K. Another order, even of nearly the same energy, can halve or double a heavy mass.", "These masses can depend strongly on the U, and with the same U two codes differed by a quarter in one of our tests. Real carriers in such a crystal may hop as small polarons, which are left out.", "Coordinates of k are in the reciprocal axes of the conventional cell.", "The remaining notes are on the crystal's structure and ground state.", "In our tests on oxides, the gap in r²SCAN with a U missed measured ones by 0.5 eV on average, and was about as often too wide as too narrow.", "r²SCAN+U can choose the wrong magnetic order, or give one to a crystal that really has none."], "caution": "Some of these results are doubtful; see the notes after them.", "values": {"electron_mass_mₑ": 0.95, "electron_masses_by_direction_mₑ": {"along c": 0.8, "along a": 0.85, "along b": 1.4}, "electron_density_of_states_mass_mₑ": 0.96, "effective_density_of_conduction_states_at_300_K_per_cm3": 2.4e+19, "conduction_bottom_at": "zone-boundary point k = (0, 0, 1)", "distance_to_the_next_conduction_band_of_its_spin_eV": 0.5, "hole_mass_mₑ": 2.6, "hole_masses_by_direction_mₑ": {"along c": 2.1, "along b": 2.9, "along a": 3.1}, "hole_density_of_states_mass_mₑ": 4.0, "effective_density_of_valence_states_at_300_K_per_cm3": 2e+20, "valence_top_at": "zone-boundary point k = (0.5, 0, 0.5)", "distance_to_the_next_valence_band_of_its_spin_eV": 0.9}, "structure": {"cell": {"a": 5.906, "b": 6.205, "c": 9.074}, "sites": [["Na", "4e", 0, 0.25, 0.6476], ["Mn", "4c", 0.25, 0.25, 0.25], ["Pd", "4a", 0, 0, 0], ["O", "8h", 0, 0.0447, 0.2216], ["O", "8i", 0.2173, 0.25, 0.0064]], "relaxed_in": "r²SCAN+U (U = 1.7 eV on Mn)", "starting_structure": "a calculated one from the Alexandria database"}, "ground_state": {"method": "r²SCAN+U", "program": "dft", "energy_above_hull_meV_per_atom": 73, "magnetic_order": "antiferromagnetic"}, "notes_on_the_results": {"notes": ["The gap of these bands, 0.75 eV, is well under HSE06's, 2.01, but HSE06 can overstate the gaps of such compounds, so either may be the nearer."]}, "run_times": {"this_property": ["r²SCAN+U single point with band energies, 5 runs (14 atoms, 245 k-points, spin-polarised): from 17 s (bands at 88 k-points) to 41 s (bands at 320 k-points) on 16 vCPUs (AMD EPYC), summing to 2.6 min.", "BoltzTraP2, band interpolation and Boltzmann transport (14 atoms, 6 bands, 602 irreducible k-points): 8 s on 4 vCPUs (AMD EPYC).", "Together these used 43 vCPU-minutes."]}}